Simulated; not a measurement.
{"material": "amorphous Hf₅₉Al₃₆Zr₅ oxide", "nominal_atomic_percent": {"Al": 12.77, "Hf": 20.92, "O": 64.54, "Zr": 1.77}, "how_its_cells_were_made": "The learned potential PET-MAD-S 1.6 cooled 6 melts of about 99 atoms (starting temperature 4000 to 4400 K) at 89 to 98 K/ps, with its pressure corrected to DFT's, to 45% of their starting temperature, and then to 300 K in a few ps. VASP, in r²SCAN+rVV10 without spin, then relaxed each glass's atoms and volume at 0 K. Springs kept the hot anions from pairing. So fast a quench leaves more disorder than a real glass has, and the composition may really crystallise or unmix.", "cell": "Number 2 of 6. One cell's values scatter about the glass's.", "atoms_in_the_cell": {"Al": 14, "Hf": 21, "O": 65, "Zr": 1}, "structure": {"method": "A learned potential's quench, last relaxed in r²SCAN+rVV10 by our DFT code.", "cubic_cell_side_angstrom": 10.562, "positions_angstrom": {"Al": [[3.1, 6.09, 9.63], [4.73, 3.84, 0.29], [8.68, 5.97, 4.16], [9.39, 10.55, 3.4], [5.83, 0.41, 3.83], [5.87, 1.41, 7.7], [5.14, 8.53, 2.13], [1.09, 2.78, 6.85], [7.9, 10.34, 8.92], [0.19, 5.6, 8.46], [9.15, 7.74, 6.9], [7.09, 6.63, 1.83], [9.13, 1.65, 0.76], [3.62, 2.99, 8.32]], "Hf": [[3.83, 10.42, 6.08], [3.32, 5.04, 5.57], [7.31, 10.0, 6.06], [5.66, 8.42, 9.46], [2.83, 5.8, 2.49], [5.71, 7.31, 5.09], [10.18, 6.3, 1.43], [6.04, 0.76, 0.52], [2.61, 7.78, 7.29], [9.13, 1.91, 5.43], [8.78, 2.51, 8.51], [0.8, 3.49, 10.4], [0.57, 3.21, 3.19], [6.32, 4.19, 6.21], [2.84, 0.33, 9.58], [7.6, 5.51, 9.33], [0.78, 7.89, 4.63], [3.86, 2.72, 3.41], [7.48, 3.31, 2.9], [0.14, 9.87, 0.47], [2.35, 10.22, 3.03]], "O": [[6.71, 7.02, 8.58], [0.05, 7.98, 0.55], [7.83, 4.1, 7.73], [0.16, 5.41, 10.19], [7.53, 8.03, 6.05], [10.2, 1.67, 7.28], [2.94, 6.48, 0.71], [3.95, 0.62, 4.06], [1.83, 6.21, 8.37], [6.74, 4.95, 2.36], [5.6, 0.96, 5.94], [2.02, 1.77, 3.09], [4.09, 1.15, 8.05], [6.3, 9.95, 7.91], [0.38, 9.51, 3.16], [0.89, 10.22, 9.19], [2.12, 2.25, 9.34], [6.2, 7.55, 3.15], [2.63, 3.7, 6.98], [9.2, 0.02, 1.63], [0.22, 2.16, 1.21], [9.36, 4.53, 3.21], [6.16, 4.57, 10.22], [8.7, 7.02, 2.75], [0.19, 3.18, 5.32], [1.03, 6.72, 3.03], [9.73, 10.45, 5.33], [8.91, 9.46, 7.69], [3.91, 7.47, 8.9], [5.69, 9.42, 4.83], [3.53, 4.37, 9.59], [7.16, 5.71, 5.04], [7.67, 0.34, 4.15], [4.1, 6.24, 4.02], [3.98, 4.08, 1.89], [2.12, 9.45, 5.08], [9.31, 6.43, 8.06], [1.92, 1.18, 6.39], [7.14, 9.66, 10.33], [5.73, 10.2, 2.19], [5.33, 3.18, 7.68], [9.25, 0.71, 9.77], [6.94, 1.49, 9.21], [9.56, 1.84, 3.43], [9.23, 3.27, 10.28], [9.71, 6.9, 5.28], [4.26, 8.34, 6.34], [0.22, 3.83, 8.19], [2.0, 10.45, 0.96], [5.77, 2.11, 3.09], [5.8, 7.55, 0.75], [4.58, 2.07, 0.17], [8.3, 6.21, 0.49], [4.98, 5.75, 6.48], [1.13, 4.51, 1.67], [2.65, 9.73, 7.75], [7.59, 3.13, 4.96], [2.34, 4.19, 3.95], [3.47, 8.66, 2.61], [7.52, 2.06, 1.3], [4.52, 10.01, 10.25], [4.71, 3.6, 4.99], [0.48, 8.3, 6.82], [7.8, 1.35, 6.98], [2.05, 6.64, 5.66]], "Zr": [[0.59, 10.33, 7.09]]}}, "density": {"method": "The volume that VASP's r²SCAN+rVV10 gave after the learned potential's quench.", "known_error": "It was 4% from the measured density (root mean square) in 45 oxide glasses and dense films.", "g_per_cm3": 7.41}, "thermal_conductivity": {"method": "Calculated by the harmonic theory of Allen and Feldman, in r²SCAN+rVV10 without spin, by our plane-wave PAW DFT code. That relaxed the cell's atoms again at its volume, to 0.003 eV/Å, and found its force constants by perturbation theory, at 500 eV and Γ. They were interpolated to 4×4×4 wavevectors, with the long-ranged forces of the Born charges. A mode's diffusivity sums its couplings to the others by the heat flux, and we gave that sum's delta function a Gaussian's standard deviation of 1.3 meV, which is four spacings of the lower half of the modes. The modes have Bose–Einstein statistics, and the structure is frozen at every temperature. Anharmonicity, the long free paths of sound waves, any electrons' heat and a film's interfaces are left out.", "known_error": "It usually reads low, and it failed its check on films. For about 55 bulk oxide glasses at room temperature, it gave a median 0.8 of the measured value, and 0.65 to 1.1 for eight in ten. About a quarter of those were measured as diffusivities, which we multiplied by our own heat capacities. For 19 oxide and nitride films the median was 0.8 too, but that range was 0.5 to 1.6, and it predicted the changes between one laboratory's films no better than assuming none. In–Zn and In–Ga–Zn oxides read 0.45 to 0.75, and no oxide of Hf or Zr could be checked. Other temperatures are nearly unchecked, and the cold values can be much lower still, as Si₃N₄'s was at 100 K.", "at_300_k_w_per_m_k": 0.873, "along_x_y_and_z_at_300_k_w_per_m_k": [0.906, 0.854, 0.857], "by_temperature_w_per_m_k": {"100 K": 0.379, "150 K": 0.552, "200 K": 0.691, "250 K": 0.795, "300 K": 0.873, "400 K": 0.972, "500 K": 1.03, "600 K": 1.06}}, "dielectric_response": {"method": "Perturbation theory in r²SCAN+rVV10 by our DFT code, on a shifted 2×2×2 mesh, with the ions' part from the harmonic modes at Γ. One soft mode can dominate that part in a cell.", "known_error": "These weren't themselves checked against measurements. In 356 oxide cells both constants were a median 2% above those of a method in VASP, whose static constant erred by about 25% against measured oxides. That one was 1.6 to 1.8 times too high for five of nine films with much La or Zr, and only 0.4 to 0.6 of the four highest measured constants, those of Nb₂O₅, SrTa₂O₆, LaLuO₃ and a bismuth borate.", "electronic_dielectric_constant": 3.87, "static_dielectric_constant": 16.1, "mean_born_charges_e": {"Al": 2.99, "Hf": 4.8, "O": -2.27, "Zr": 4.72}}, "run_times": ["r²SCAN+rVV10 relaxation, perturbation theory with a field and Allen–Feldman sums in our DFT code (101 atoms): 637 s on 16 vCPUs (AMD EPYC)."]}